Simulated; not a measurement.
{"formula": "Sc5TiAl6", "space_group": "Immm", "property": "electric field gradients and quadrupole couplings", "method": {"name": "r²SCAN", "program": "dft", "known_error": "In our tests on 74 crystals, none a known magnet or with a U, 83 quadrupole couplings lay typically 10% from the measured ones, but small ones can be far off, and in four salts with nearly degenerate d orbitals Fe's Mössbauer splittings were mostly 1.6 to 3 times too large."}, "notes": ["The gradients are for atoms at rest. Vzz is the tensor's principal value of largest size. A coupling is the size of eQVzz/h, for the isotope's tabulated quadrupole moment Q (Stone, IAEA, INDC(NDS)-0833, 2021). A site's number counts its element's sites in the structure's order.", "The remaining notes are on the crystal's structure and ground state.", "r²SCAN can give a metal moments that are too large, or that the real one lacks, and can choose the wrong order."], "caution": "Some of these results are doubtful; see the notes after them.", "values": {"sites": {"Sc1": {"Vzz_1e21_V_per_m2": 1.02, "asymmetry": 0.96, "isotope": "45Sc", "quadrupole_coupling_size_MHz": 5.42, "highest_NQR_line_MHz": 1.05}, "Sc2": {"Vzz_1e21_V_per_m2": -0.25, "asymmetry": 0.18, "isotope": "45Sc", "quadrupole_coupling_size_MHz": 1.35, "highest_NQR_line_MHz": 0.288}, "Sc3": {"Vzz_1e21_V_per_m2": -0.3, "asymmetry": 0.47, "isotope": "45Sc", "quadrupole_coupling_size_MHz": 1.59, "highest_NQR_line_MHz": 0.333}, "Ti": {"Vzz_1e21_V_per_m2": -0.93, "asymmetry": 0.56, "isotope": "49Ti", "quadrupole_coupling_size_MHz": 5.57, "highest_NQR_line_MHz": 1.15}, "Al1": {"Vzz_1e21_V_per_m2": 0.23, "asymmetry": 0.64, "Vzz_axis": "along c", "isotope": "27Al", "quadrupole_coupling_size_MHz": 0.801, "highest_NQR_line_MHz": 0.225}, "Al2": {"Vzz_1e21_V_per_m2": -0.22, "asymmetry": 0.03, "Vzz_axis": "along its bonds to Sc and Ti", "isotope": "27Al", "quadrupole_coupling_size_MHz": 0.792, "highest_NQR_line_MHz": 0.238}}}, "structure": {"cell": {"a": 4.766, "b": 6.572, "c": 14.259}, "sites": [["Sc", "2a", 0, 0, 0], ["Sc", "4i", 0, 0, 0.3291], ["Sc", "4j", 0.5, 0, 0.1642], ["Ti", "2d", 0.5, 0, 0.5], ["Al", "4h", 0, 0.2292, 0.5], ["Al", "8l", 0, 0.2596, 0.1627]], "relaxed_in": "r²SCAN", "starting_structure": "a calculated one from the Alexandria database"}, "ground_state": {"method": "r²SCAN", "program": "dft", "energy_above_hull_meV_per_atom": 43, "magnetic_order": "antiferromagnetic"}, "notes_on_the_results": {"notes": ["By Löwdin's projections, Al1's p orbital along the axis of Vzz holds 0.82 electrons, and the two across it 0.83 each on average; Al2's p orbital along the axis of Vzz holds 0.84 electrons, and the two across it 0.83 each on average. These counts move charge from anions to cations, so they compare only between sites with like neighbours, and to about 0.03 electron. In our tests an imbalance of under 0.2 electron followed the gradient poorly.", "At Sc1, Sc2, Sc3 and Ti, a coarser mesh of k-points may change the gradient by up to a quarter, or by 0.04 × 10²¹ V/m² where it is small.", "The gradients are those of the magnetic state, whose order, uneven filling of the orbitals or slight distortion can give a site a gradient or an asymmetry that the structure's symmetry forbids. Where it makes a site's atoms differ, the largest is given. Vzz runs from −0.22 to −0.20 at Al2. An NQR line leaves out the hyperfine field of that order, which would split it.", "Where the asymmetry is near 1, Vzz's sign and axis say little."]}, "run_times": {"this_property": ["r²SCAN single point with electric field gradients, 2 runs (24 atoms, spin-polarised): 58 s (240 k-points) and 86 s (432 k-points) on 16 vCPUs (AMD EPYC).", "r²SCAN single point (24 atoms, 240 k-points, spin-polarised): 73 s on 16 vCPUs (AMD EPYC).", "Together these used 58 vCPU-minutes."]}}